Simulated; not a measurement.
{"formula": "Ag4Zn8In", "space_group": "Pmm2", "property": "Bader charges", "method": {"name": "r²SCAN, with Bader's analysis of the density", "program": "our DFT code", "known_error": "In our tests on over 100 crystals, our DFT code's and VASP's mean charges of an element differed by 0.01 e in the median, and by about 0.3 e at most, in perchlorates, where our DFT code's match a calculation with all the electrons."}, "notes": ["Sites are numbered by element in the order of the structure's list, and are given only where an element's atoms differ by 0.05 e or more.", "A Bader charge is not an oxidation state: in a salt it's usually smaller, and in an alloy it also counts how the atoms share the space.", "Our own script averages the atoms' charges, and gives any maximum of the density on a bond between two like atoms of a non-metal or metalloid to those atoms.", "Electrons between the atoms, as in an electride, count as an atom's unless the density has a maximum there."], "values": {"mean_charges_e": {"Ag": -0.31, "Zn": 0.13, "In": 0.18}, "charges_of_unlike_sites_e": {"Zn1": 0.12, "Zn2": 0.14, "Zn3": 0.2, "Zn4": 0.05, "Zn5": 0.21, "Zn6": 0.03, "Zn7": 0.19, "Zn8": 0.12}, "mean_basin_volumes_Å3": {"Ag": 18.1, "Zn": 14.5, "In": 23.9}}, "structure": {"cell": {"a": 2.824, "b": 4.352, "c": 17.31}, "sites": [["Ag", "1a", 0, 0, 0], ["Ag", "1b", 0, 0.5, 0.1876], ["Ag", "1c", 0.5, 0, 0.4221], ["Ag", "1d", 0.5, 0.5, 0.6214], ["Zn", "1a", 0, 0, 0.2836], ["Zn", "1a", 0, 0, 0.5579], ["Zn", "1b", 0, 0.5, 0.4723], ["Zn", "1b", 0, 0.5, 0.8991], ["Zn", "1c", 0.5, 0, 0.1414], ["Zn", "1c", 0.5, 0, 0.8617], ["Zn", "1d", 0.5, 0.5, 0.0467], ["Zn", "1d", 0.5, 0.5, 0.3268], ["In", "1a", 0, 0, 0.7193]], "relaxed_in": "r²SCAN", "starting_structure": "a calculated one from the Alexandria database"}, "ground_state": {"method": "r²SCAN", "program": "our DFT code", "energy_above_hull_meV_per_atom": 51, "magnetic_order": "none"}, "run_times": {"this_property": ["Our DFT code, r²SCAN single point with Bader charges (13 atoms, 384 k-points): 34 s on 16 vCPUs (Intel Xeon)."]}}